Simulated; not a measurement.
{"formula": "La2NiN", "space_group": "Cmcm", "property": "Bader charges", "method": {"name": "r²SCAN, with Bader's analysis of the density", "program": "our DFT code", "known_error": "In our tests on over 100 crystals, our DFT code's and VASP's mean charges of an element differed by 0.01 e in the median, and by about 0.3 e at most, in perchlorates, where our DFT code's match a calculation with all the electrons."}, "notes": ["Sites are numbered by element in the order of the structure's list, and are given only where an element's atoms differ by 0.05 e or more.", "A Bader charge is not an oxidation state: in a salt it's usually smaller, and in an alloy it also counts how the atoms share the space.", "Our own script averages the atoms' charges, and gives any maximum of the density on a bond between two like atoms of a non-metal or metalloid to those atoms.", "Electrons between the atoms, as in an electride, count as an atom's unless the density has a maximum there."], "values": {"mean_charges_e": {"La": 1.42, "Ni": -1.02, "N": -1.82}, "charges_of_unlike_sites_e": {"La1": 1.21, "La2": 1.63}, "mean_basin_volumes_Å3": {"La": 22.5, "Ni": 19.9, "N": 17.0}}, "structure": {"cell": {"a": 3.823, "b": 22.382, "c": 3.826}, "sites": [["La", "4c", 0, 0.078, 0.25], ["La", "4c", 0, 0.3041, 0.25], ["Ni", "4c", 0, 0.4665, 0.25], ["N", "4c", 0, 0.1939, 0.25]], "relaxed_in": "r²SCAN", "starting_structure": "a calculated one from the Alexandria database"}, "ground_state": {"method": "r²SCAN", "program": "our DFT code", "energy_above_hull_meV_per_atom": 9, "magnetic_order": "none"}, "run_times": {"this_property": ["Our DFT code, r²SCAN single point with Bader charges (8 atoms, 640 k-points): 35 s on 4 vCPUs (AMD EPYC)."]}}